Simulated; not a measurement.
{"formula": "C18H36La2O18S6", "space_group": "P-1", "property": "band gap", "method": {"name": "HSE06, without phonons or spin–orbit coupling, but for the values that name the coupling", "program": "dft", "known_error": "In our tests on crystals other than halides to which it gave 4 to 6 eV, HSE06 missed 14 measured band gaps by 0.4 eV on average, nearly always too narrow, and 28 edges of absorption by as much, either way."}, "notes": ["Coordinates of k are in the reciprocal axes of the conventional cell."], "caution": "The crystal's structure or ground state is in some doubt; see the notes after the results.", "structure": {"cell": {"a": 8.07, "b": 8.529, "c": 13.413, "alpha": 103.35, "beta": 94.94, "gamma": 116.42}, "sites": [["La", "2i", 0.0405, 0.2734, 0.4967], ["H", "2i", -0.013, 0.3323, 0.9765], ["H", "2i", 0.0157, 0.265, 0.7941], ["H", "2i", 0.0521, 0.2427, 0.0707], ["H", "2i", 0.1793, 0.7022, 0.8287], ["H", "2i", 0.2055, 0.3735, 0.2278], ["H", "2i", 0.2439, 0.2894, 0.7928], ["H", "2i", 0.3217, 0.5468, 0.9878], ["H", "2i", 0.286, 0.8815, 0.7722], ["H", "2i", 0.2897, 0.9092, 0.0049], ["H", "2i", 0.2894, 0.902, 0.3334], ["H", "2i", 0.3385, 0.0908, 0.5654], ["H", "2i", 0.3565, 0.1783, 0.4342], ["H", "2i", 0.3709, 0.045, 0.2686], ["H", "2i", 0.3987, 0.4408, 0.0662], ["H", "2i", 0.4123, 0.9686, 0.6086], ["H", "2i", 0.4438, 0.5396, 0.2777], ["H", "2i", 0.4779, 0.3608, 0.5259], ["H", "2i", 0.469, 0.8865, 0.0771], ["C", "2i", 0.0229, 0.0335, 0.6946], ["C", "2i", 0.099, 0.1929, 0.7942], ["C", "2i", 0.0951, 0.3009, 0.0069], ["C", "2i", 0.2447, 0.5859, 0.3583], ["C", "2i", 0.2345, 0.6154, 0.6812], ["C", "2i", 0.2862, 0.4735, 0.0464], ["C", "2i", 0.3008, 0.5219, 0.2583], ["C", "2i", 0.2886, 0.7608, 0.785], ["C", "2i", 0.4406, 0.9763, 0.0404], ["O", "2i", 0.0211, 0.1248, 0.3016], ["O", "2i", 0.0086, 0.067, 0.6073], ["O", "2i", 0.1236, 0.612, 0.6066], ["O", "2i", 0.1742, 0.6923, 0.3656], ["O", "2i", 0.2729, 0.5219, 0.4303], ["O", "2i", 0.2898, 0.498, 0.6714], ["O", "2i", 0.2995, 0.9766, 0.5837], ["O", "2i", 0.351, 0.254, 0.5008], ["O", "2i", 0.3797, 0.0293, 0.3386], ["S", "2i", 0.0893, 0.112, 0.9083], ["S", "2i", 0.2847, 0.6342, 0.1617], ["S", "2i", 0.4793, 0.1777, 0.143]], "relaxed_in": "r²SCAN+rVV10", "starting_structure": "a measured one from the Crystallography Open Database"}, "values": {"band_gap_eV": 5.14, "gap_type": "direct", "valence_top_at": "zone-boundary point k = (0, 0.5, −0.5)", "conduction_bottom_at": "zone-boundary point k = (0, 0.5, −0.5)", "least_direct_gap_eV": 5.14, "band_gap_with_spin_orbit_eV": 5.14}, "ground_state": {"method": "r²SCAN+rVV10", "program": "dft", "energy_above_hull_meV_per_atom": 95, "band_gap_eV": 3.99, "magnetic_order": "none"}, "notes_on_the_results": {"notes": ["Spin–orbit coupling doesn't change the gap in r²SCAN on this structure, and so is taken not to change HSE06's.", "The remaining notes are on the crystal's structure and ground state.", "The crystal's relaxation moved far from the starting structure."]}, "run_times": {"this_property": ["HSE06 single point with band energies (80 atoms, 12 k-points, bands at 6 k-points): 50 s on 32 vCPUs (AMD EPYC).", "r²SCAN single point, 2 runs (80 atoms): 11 s (18 k-points) and 34 s (75 k-points) on 16 vCPUs (AMD EPYC).", "r²SCAN single point with band energies, 3 runs (80 atoms, 18 k-points): from 21 s (bands at 30 k-points) to 47 s (bands at 95 k-points) on 16 vCPUs (AMD EPYC), summing to 1.8 min.", "r²SCAN+SOC single point with band energies (80 atoms, 18 k-points, with a search for the band edges over many further k-points): 47 s on 16 vCPUs (AMD EPYC).", "Together these used 79 vCPU-minutes.", "Of these, the runs added for a study of the band edges with spin–orbit coupling (methods run: r²SCAN, r²SCAN+SOC) used 53 vCPU-minutes.", "A calculation may also rest on runs that weren't added for it."]}}